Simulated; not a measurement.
{"formula": "Ti4C2SbTe", "space_group": "P-6m2", "property": "Bader charges", "method": {"name": "r²SCAN, with Bader's analysis of the density", "program": "our DFT code", "known_error": "In our tests on over 100 crystals, our DFT code's and VASP's mean charges of an element differed by 0.01 e in the median, and by about 0.3 e at most, in perchlorates, where our DFT code's match a calculation with all the electrons."}, "notes": ["A Bader charge is not an oxidation state: in a salt it's usually smaller, and in an alloy it also counts how the atoms share the space.", "Our own script averages the atoms' charges, and gives any maximum of the density on a bond between two like atoms of a non-metal or metalloid to those atoms.", "Electrons between the atoms, as in an electride, count as an atom's unless the density has a maximum there.", "The values leave out spin–orbit coupling."], "values": {"mean_charges_e": {"Ti": 1.52, "C": -2.1, "Sb": -0.93, "Te": -0.96}, "mean_basin_volumes_Å3": {"Ti": 9.6, "C": 14.5, "Sb": 26.8, "Te": 25.8}}, "structure": {"cell": {"a": 3.298, "c": 12.763}, "sites": [["Ti", "2g", 0, 0, 0.3372], ["Ti", "2h", "1/3", "2/3", 0.1707], ["C", "2i", "2/3", "1/3", 0.2539], ["Sb", "1a", 0, 0, 0], ["Te", "1d", "1/3", "2/3", 0.5]], "relaxed_in": "r²SCAN", "starting_structure": "a calculated one from the Open Quantum Materials Database"}, "ground_state": {"method": "r²SCAN", "program": "our DFT code", "energy_above_hull_meV_per_atom": 63, "magnetic_order": "none"}, "run_times": {"this_property": ["Our DFT code, r²SCAN single point with Bader charges (8 atoms, 900 k-points): 26 s on 4 vCPUs (AMD EPYC)."]}}